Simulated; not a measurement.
{"formula": "NbFeB4", "space_group": "P6/mmm", "property": "plasma frequency and Fermi velocity", "method": {"name": "r²SCAN", "program": "The DFT code and BoltzTraP2 26.3.1", "known_error": "In our tests on 28 metals, its plasma frequencies missed the measured ones by 13% in the median and were mostly too high, most of all in the magnets Fe and FeSn, at 1.7 and 2.6 times the measured."}, "notes": ["BoltzTraP2 interpolated the bands from 2392 irreducible k-points. The sums over the Fermi surface are at 300 K, without spin–orbit coupling, averaged over magnetic domains. The plasma frequency is Drude's, unscreened. All electrons are taken to have one mean free path λ, which isn't calculated. Correlations that make electrons heavier are left out.", "These are the figures of the magnetic order that is given, and can change much with that order.", "The remaining notes are on the crystal's structure and ground state.", "r²SCAN puts the magnetic metals Cr, Fe and Co too low in energy beside many of their compounds, so one that has been made can seem unstable, most of all where that element is among its competing phases.", "r²SCAN can give a metal moments that are too large, or that the real one lacks, and can choose the wrong order."], "caution": "The crystal's structure or ground state is in some doubt; see the notes after the results.", "structure": {"cell": {"a": 3.061, "c": 6.2}, "sites": [["Nb", "1a", 0, 0, 0], ["Fe", "1b", 0, 0, 0.5], ["B", "4h", "1/3", "2/3", 0.2684]], "relaxed_in": "r²SCAN", "starting_structure": "a calculated one from the Open Quantum Materials Database"}, "values": {"plasma_frequency_eV": 3.09, "rms_fermi_velocity_1e5_m_per_s": 3.26, "resistivity_times_mean_free_path_1e-16_ohm_m2": 17.8, "lowest_plasma_frequency_eV": 3.02, "highest_plasma_frequency_eV": 3.21, "resistivity_times_mean_free_path_along_best_axis_1e-16_ohm_m2": 16.1, "resistivity_times_mean_free_path_along_worst_axis_1e-16_ohm_m2": 18.8}, "ground_state": {"method": "r²SCAN", "program": "dft", "energy_above_hull_meV_per_atom": 121, "magnetic_order": "antiferromagnetic"}, "notes_on_the_results": {"notes": ["The plasma frequency is 3.02 eV in the ab plane and 3.21 along c, with a root mean square of 3.09. On their own k-mesh, these sums have 0.29 states per eV and atom at the Fermi level.", "The resistivity times λ is 18.8 × 10⁻¹⁶ Ω m² in the ab plane and 16.1 along c, with a harmonic mean of 17.8.", "The remaining notes are on the crystal's structure and ground state.", "In its magnetic order, a distortion strains the crystal by up to 0.6%, which is averaged out in the structure that is given."]}, "run_times": {"this_property": ["r²SCAN single point with band energies, 9 runs (12 atoms, 1,024 k-points, spin-polarised): from 19 s (bands at 149 k-points) to 45 s (bands at 798 k-points) on 16 vCPUs (Intel Xeon), summing to 4.7 min.", "BoltzTraP2, band interpolation and Boltzmann transport, 4 runs (12 atoms, 10 bands): from 8 s (149 irreducible k-points) to 29 s (2,392 irreducible k-points) on 4 vCPUs (AMD EPYC), summing to 57 s.", "Together these used 79 vCPU-minutes."]}}